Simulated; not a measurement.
{"formula": "Hf4NiP", "space_group": "P4/mcc", "property": "Bader charges", "method": {"name": "r²SCAN, with Bader's analysis of the density", "program": "our DFT code", "known_error": "In our tests on over 100 crystals, our DFT code's and VASP's mean charges of an element differed by 0.01 e in the median, and by about 0.3 e at most, in perchlorates, where our DFT code's match a calculation with all the electrons."}, "notes": ["A Bader charge is not an oxidation state: in a salt it's usually smaller, and in an alloy it also counts how the atoms share the space.", "Our own script averages the atoms' charges, and gives any maximum of the density on a bond between two like atoms of a non-metal or metalloid to those atoms.", "Electrons between the atoms, as in an electride, count as an atom's unless the density has a maximum there.", "The values leave out spin–orbit coupling."], "structure": {"cell": {"a": 6.378, "c": 5.25}, "sites": [["Hf", "8m", 0.1575, 0.3366, 0], ["Ni", "2a", 0, 0, 0.25], ["P", "2c", 0.5, 0.5, 0.25]], "relaxed_in": "r²SCAN", "starting_structure": "a calculated one from the Materials Project"}, "values": {"mean_charges_e": {"Hf": 0.81, "Ni": -1.63, "P": -1.63}, "mean_basin_volumes_Å3": {"Hf": 17.4, "Ni": 17.8, "P": 19.4}}, "ground_state": {"method": "r²SCAN", "program": "our DFT code", "energy_above_hull_meV_per_atom": 64, "magnetic_order": "none"}, "run_times": {"this_property": ["Our DFT code, r²SCAN single point with Bader charges (12 atoms, 432 k-points): 52 s on 4 vCPUs (AMD EPYC)."]}}